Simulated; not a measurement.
{"formula": "CsAuBrCl2", "space_group": "I4/mmm", "property": "electric field gradients and quadrupole couplings", "method": {"name": "r²SCAN+rVV10", "program": "dft", "known_error": "These runs use's own PAW data, which differ from the ground state's."}, "notes": ["The gradients are for atoms at rest. Vzz is the tensor's principal value of largest size. A coupling is the size of eQVzz/h, for the isotope's tabulated quadrupole moment Q (Stone, IAEA, INDC(NDS)-0833, 2021). A site's number counts its element's sites in the structure's order.", "Spin–orbit coupling is left out, which can move the gradients at and beside Au. In our tests it moved some heavy elements' by next to nothing, and Bi's in Bi₂Se₃ by over half."], "caution": "The crystal's structure or ground state is in some doubt; see the notes after the results.", "structure": {"cell": {"a": 7.409, "c": 11.186}, "sites": [["Cs", "4d", 0, 0.5, 0.25], ["Au", "2a", 0, 0, 0], ["Au", "2b", 0, 0, 0.5], ["Br", "4e", 0, 0, 0.2177], ["Cl", "8h", 0.2763, 0.2763, 0]], "relaxed_in": "r²SCAN+rVV10", "starting_structure": "a calculated one from the Open Quantum Materials Database"}, "values": {"sites": {"Cs": {"Vzz_1e21_V_per_m2": 1.48, "asymmetry": 0.0, "isotope": "133Cs", "quadrupole_coupling_size_MHz": 0.123, "highest_NQR_line_MHz": 0.026}, "Au1": {"Vzz_1e21_V_per_m2": -31.8, "asymmetry": 0.0, "Vzz_axis": "along c (towards a neighbouring Br)", "isotope": "197Au", "quadrupole_coupling_size_MHz": 421, "highest_NQR_line_MHz": 210}, "Au2": {"Vzz_1e21_V_per_m2": 3.08, "asymmetry": 0.0, "Vzz_axis": "along c", "isotope": "197Au", "quadrupole_coupling_size_MHz": 40.7, "highest_NQR_line_MHz": 20.4}, "Br": {"Vzz_1e21_V_per_m2": 38.9, "asymmetry": 0.0, "isotope": "79Br", "quadrupole_coupling_size_MHz": 291, "highest_NQR_line_MHz": 145}, "Cl": {"Vzz_1e21_V_per_m2": 26.9, "asymmetry": 0.07, "isotope": "35Cl", "quadrupole_coupling_size_MHz": 53.2, "highest_NQR_line_MHz": 26.6}}}, "ground_state": {"method": "r²SCAN+rVV10", "program": "dft", "energy_above_hull_meV_per_atom": 15, "magnetic_order": "none"}, "notes_on_the_results": {"notes": ["By Löwdin's projections in the DFT code, Au1's d orbitals hold 9.63 electrons, and dxy + dx²−y² − (dxz + dyz)/2 − dz² is +0.20, with z along the axis of Vzz; Au2's d orbitals hold 9.33 electrons, and dxy + dx²−y² − (dxz + dyz)/2 − dz² is −0.49, with z along the axis of Vzz. These counts move charge from anions to cations, so they compare only between sites with like neighbours, and to about 0.03 electron. A positive imbalance makes Vzz more positive, but uneven p orbitals, which aren't counted, often outweigh it.", "The gradient at Au1 and Au2 is less sure than the known error says. Those of linear gold(I) were 11 to 38% too small, and those of square-planar gold(III) up to 1.9 mm/s off, most of all where the measured one is near zero.", "The remaining notes are on the crystal's structure and ground state.", "In our tests on compounds of Rh, Ir, Pd, Pt or Au with oxygen or a halogen, so narrow a gap in r²SCAN+rVV10 was typically 45 to 65% narrower than HSE06's, which may itself be too wide."]}, "run_times": {"this_property": ["r²SCAN+rVV10 single point with electric field gradients (10 atoms, 5×5×5 k-mesh): 26 s on 4 vCPUs (Intel Xeon).", "r²SCAN+rVV10 single point (10 atoms, 5×5×5 k-mesh): 21 s on 4 vCPUs (Intel Xeon).", "Together these used 3.1 vCPU-minutes."]}}